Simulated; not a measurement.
{"formula": "C4H3CuI2N2", "space_group": "P2_12_12_1", "property": "electric field gradients and quadrupole couplings", "method": {"name": "r²SCAN+rVV10", "program": "dft", "known_error": "In our tests on 74 crystals, 83 quadrupole couplings of various elements lay typically 10% from the measured ones, and within 25% four times in five, though small ones can be far off."}, "notes": ["The gradients are for atoms at rest. Vzz is the tensor's principal value of largest size. A coupling is the size of eQVzz/h, for the isotope's tabulated quadrupole moment Q (Stone, IAEA, INDC(NDS)-0833, 2021). A site's number counts its element's sites in the structure's order.", "Spin–orbit coupling is left out, which can move the gradients at and beside I. In our tests it moved some heavy elements' by next to nothing, and Bi's in Bi₂Se₃ by over half.", "Our tests had no ²H, and no ¹⁴N in a molecule. Where water or a CH₃, NH₃ or NH₄ group turns, a measured coupling is an average, and can be far smaller.", "The remaining notes are on the crystal's structure and ground state.", "Another structure of this formula may hold other molecules, as an isomer does, and then isn't a form of the same compound.", "r²SCAN binds monovalent Cu in halides too weakly against divalent Cu and the metal, by 0.3 to 0.5 eV for each Cu atom in our tests against measurement. So it makes the real CuCl, CuBr and CuI unstable, and halides with less Cu too stable.", "r²SCAN+rVV10 puts Cu's and Ag's filled d levels too high, so such a compound's gap is typically 0.6 to 1.1 eV too narrow, and can close."], "caution": "Some of these results are doubtful; see the notes after them.", "values": {"sites": {"Cu": {"Vzz_1e21_V_per_m2": -4.53, "asymmetry": 0.58, "Vzz_axis": "towards a neighbouring N", "isotope": "63Cu", "quadrupole_coupling_size_MHz": 24.1, "highest_NQR_line_MHz": 12.7}, "C1": {"Vzz_1e21_V_per_m2": 2.95, "asymmetry": 1.0}, "C2": {"Vzz_1e21_V_per_m2": 3.16, "asymmetry": 0.75}, "C3": {"Vzz_1e21_V_per_m2": -2.15, "asymmetry": 0.5}, "C4": {"Vzz_1e21_V_per_m2": 2.53, "asymmetry": 0.92}, "N1": {"Vzz_1e21_V_per_m2": -10.3, "asymmetry": 0.37, "isotope": "14N", "quadrupole_coupling_size_MHz": 5.11, "highest_NQR_line_MHz": 4.3}, "N2": {"Vzz_1e21_V_per_m2": -7.53, "asymmetry": 0.45, "isotope": "14N", "quadrupole_coupling_size_MHz": 3.72, "highest_NQR_line_MHz": 3.21}, "H1": {"Vzz_1e21_V_per_m2": 2.67, "asymmetry": 0.09, "isotope": "2H", "quadrupole_coupling_size_MHz": 0.185, "highest_NQR_line_MHz": 0.143}, "H2": {"Vzz_1e21_V_per_m2": 2.77, "asymmetry": 0.06, "isotope": "2H", "quadrupole_coupling_size_MHz": 0.191, "highest_NQR_line_MHz": 0.146}, "H3": {"Vzz_1e21_V_per_m2": 2.75, "asymmetry": 0.08, "isotope": "2H", "quadrupole_coupling_size_MHz": 0.19, "highest_NQR_line_MHz": 0.146}, "I1": {"Vzz_1e21_V_per_m2": 111, "asymmetry": 0.09, "isotope": "127I", "quadrupole_coupling_size_MHz": 1843, "highest_NQR_line_MHz": 552}, "I2": {"Vzz_1e21_V_per_m2": -24.7, "asymmetry": 0.91, "isotope": "127I", "quadrupole_coupling_size_MHz": 411, "highest_NQR_line_MHz": 110}}}, "structure": {"cell": {"a": 4.064, "b": 10.782, "c": 17.498}, "sites": [["Cu", "4a", 0.1599, 0.2206, 0.0474], ["C", "4a", 0.0011, 0.5766, 0.315], ["C", "4a", 0.0361, 0.4713, 0.2704], ["C", "4a", 0.2189, 0.8563, 0.1395], ["C", "4a", 0.2541, 0.9599, 0.0927], ["N", "4a", 0.0728, 0.8604, 0.2068], ["N", "4a", 0.1403, 0.0704, 0.1156], ["H", "4a", 0.0854, 0.6668, 0.2956], ["H", "4a", 0.1543, 0.476, 0.2149], ["H", "4a", 0.1296, 0.045, 0.5369], ["I", "4a", 0.0949, 0.3174, 0.6043], ["I", "4a", 0.1536, 0.1402, 0.9082]], "relaxed_in": "r²SCAN+rVV10", "starting_structure": "a measured one from the Crystallography Open Database"}, "ground_state": {"method": "r²SCAN+rVV10", "program": "dft", "energy_above_hull_meV_per_atom": 299, "magnetic_order": "none"}, "notes_on_the_results": {"notes": ["By Löwdin's projections, Cu's d orbitals hold 9.84 electrons, and dxy + dx²−y² − (dxz + dyz)/2 − dz² is +0.02, with z along the axis of Vzz. These counts move charge from anions to cations, so they compare only between sites with like neighbours, and to about 0.03 electron. A positive imbalance makes Vzz more positive, but uneven p orbitals, which aren't counted, often outweigh it.", "Where the asymmetry is near 1, Vzz's sign and axis say little.", "The remaining notes are on the crystal's structure and ground state.", "Its volume ends 6% smaller than in the measured structure from which it began. The calculation leaves out thermal and zero-point expansion.", "Another structure of this formula, a measured one (COD 4313430) in space group P2_1/c, lies 15 meV per atom below the crystal."]}, "run_times": {"this_property": ["r²SCAN+rVV10 single point with electric field gradients (48 atoms, 60 k-points): 48 s on 16 vCPUs (AMD EPYC).", "r²SCAN+rVV10 single point (48 atoms, 60 k-points): 68 s on 16 vCPUs (AMD EPYC).", "Together these used 31 vCPU-minutes."]}}